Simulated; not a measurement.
{"formula": "Ca3Ni4Sn2", "space_group": "C2/m", "property": "orbital make-up of the electronic states", "method": {"name": "r²SCAN, with Löwdin's projections of the states", "program": "our DFT code", "known_error": "In our tests on 61 crystals, our DFT code and VASP agreed within 0.05 eV on a centre and 1 point on a share nine times in ten, but another choice of orbitals often changes a share by 10 to 60% of itself, and typically moves a centre by 0.1 eV, or by 0.3 for an early metal's d and 0.7 for a metal's p."}, "notes": ["Our DFT code projects the states on free atoms' orbitals, made orthogonal by Löwdin's method, and our own script averages over energy, so counts and shares are approximate.", "A shell's centre is the mean energy of the middle 80% of its filled states, over all its element's atoms, and its marks are the means around their 10% and 90% points. Its count includes its share of the bonds, so a formally empty shell has one too.", "Energies are from the Fermi level, and states are counted down to −12 eV, or −17 for Sn 5s and Sn 5p. A shell may have gaps between its marks, so its centre is a mean and needn't be a level. Weight in a distant band can pull a mark far out, and the centre too.", "Densities of states are of both spins, and are converged to about 5%, except beside narrow peaks and in dips. Those at the Fermi level are averaged over about 0.1 eV, so beside a steep edge they take in its tail.", "The rest of the states lies in shells that aren't named, such as most elements' outer s, or in no orbital, as between the atoms. Most metals' empty p shells aren't projected on, so their neighbours' counts and shares take in part of that weight.", "The empty d shell of Ca is projected on for the shares, and not for the counts.", "The d shell of Ca is wide enough to take in part of the neighbours' states, so its weight at the Fermi level can be too high.", "These states are calculated without spin–orbit coupling, which would split Sn 5p."], "values": {"filled_shells": {"Ni 3d": {"electrons_per_atom": 9.0, "centre_eV": -1.56, "lower_mark_eV": -2.7, "upper_mark_eV": -0.7}, "Sn 5s": {"electrons_per_atom": 1.6, "centre_eV": -8.0, "lower_mark_eV": -9.1, "upper_mark_eV": -3.7}, "Sn 5p": {"electrons_per_atom": 3.6, "centre_eV": -2.95, "lower_mark_eV": -4.8, "upper_mark_eV": -0.6}}, "states_at_the_fermi_level_per_eV_per_atom": 0.57, "mean_states_per_eV_per_atom_in_ranges_from_the_fermi_level": {"−1.5 to 0 eV": 1.64, "−0.3 to 0 eV": 0.57, "0 to 0.3 eV": 0.63, "0 to 1.5 eV": 0.53}, "shares_at_the_fermi_level_percent": {"Ni 3d": 52, "Sn 5p": 21, "Ca 3d": 14, "Sn 5s": 1, "the rest": 12}, "states_at_the_fermi_level_per_eV_per_atom_of_its_element": {"Ca 3d": 0.24, "Ni 3d": 0.66, "Sn 5s": 0.031, "Sn 5p": 0.55}}, "structure": {"cell": {"a": 10.337, "b": 4.298, "c": 8.341, "beta": 100.11}, "sites": [["Ca", "2a", 0, 0, 0], ["Ca", "4i", 0.374, 0, 0.6168], ["Ni", "4i", 0.0828, 0, 0.6291], ["Ni", "4i", 0.2554, 0, 0.917], ["Sn", "4i", 0.3226, 0, 0.224]], "relaxed_in": "r²SCAN", "starting_structure": "a calculated one from the Alexandria database"}, "ground_state": {"method": "r²SCAN", "program": "our DFT code", "energy_above_hull_meV_per_atom": 73, "magnetic_order": "none"}, "notes_on_the_results": {"notes": ["Within 1.5 eV of the Fermi level the density of states, per eV and atom and averaged over about 0.1 eV, is highest (3.80) at −1.40 eV. It stays above half of that from −1.68 to −1.12 eV, which reaches beyond those 1.5 eV. Within 1.5 eV of the Fermi level it is lowest (0.29) at +0.60 eV."]}, "run_times": {"this_property": ["Our DFT code, r²SCAN single point with density of states, 2 runs (9 atoms, 405 k-points, 2,312-point k-mesh for the density of states): 40 to 63 s each on 16 vCPUs (AMD EPYC).", "Of these, the runs added for the analysis of the shells (methods run: r²SCAN) used 17 vCPU-minutes.", "Of these, the runs added for the analysis of the Fermi level (methods run: r²SCAN) used 11 vCPU-minutes.", "A calculation may also rest on runs that weren't added for it."]}}